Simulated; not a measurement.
{"formula": "AgGaTeSe", "space_group": "Cc", "property": "point defect", "of": {"defect": "Si on Ga's site"}, "method": {"name": "HSE06 supercell at one k-point, with the atoms held where r²SCAN+rVV10 left them after a search in PBEsol, and corrected for its size", "program": "VASP 6.6.1, with our DFT code for the band gap and the permittivities, and pydefect 0.10.1 for the correction", "known_error": "Twenty donors' levels were 0.13 eV from measured ones on average, but the eight deeper than 0.1 eV were 0.3 off and the worst 1.2."}, "notes": ["Charges from +1 to −1 were calculated, in a supercell of 48 atoms whose images lie 11.2 Å apart. There, at one mean-value k-point, away from Γ, VASP relaxed twelve defect structures with PBEsol, and then, with r²SCAN+rVV10, the best at each charge that the defect held. A relaxation stops, often at its first step in the second functional, once it is predicted to gain under 4 meV more in the first or 8 meV in the second, and that gain is counted. One that runs out of steps may have up to 50 meV left. The size correction (after Kumagai and Oba) uses a static permittivity of 11.2 to 11.7 by axis.", "Only the nearest neighbours are listed, so longer bonds may be left out.", "A shallow level's depth isn't the hybrid's own, since the model takes its mass and permittivity from the study in r²SCAN.", "The remaining notes are on the crystal's structure and ground state.", "r²SCAN+rVV10 puts Cu's and Ag's filled d levels too high, so such a compound's gap is typically 0.6 to 1.1 eV too narrow, and can close."], "structure": {"cell": {"a": 8.706, "b": 8.704, "c": 7.113, "beta": 126.12}, "sites": [["Ag", "4a", 0, 0.135, 0], ["Ga", "4a", 0.0229, 0.3848, 0.4991], ["Te", "4a", 0.152, 0.1351, 0.7505], ["Se", "4a", 0.1268, 0.3899, 0.2485]], "relaxed_in": "r²SCAN+rVV10", "starting_structure": "a calculated one from the Open Quantum Materials Database"}, "values": {"host_band_gap_eV": 1.29, "stable_charges": [1, 0], "transition_levels": [{"charges": "+1/0", "above_valence_band_eV": 1.28, "below_conduction_band_eV": 0.01, "kind": "shallow donor"}]}, "ground_state": {"method": "r²SCAN+rVV10", "program": "our DFT code", "energy_above_hull_meV_per_atom": 12, "magnetic_order": "none"}, "notes_on_the_results": {"notes": ["VASP then ran HSE06 on three of the defect's structures and on the perfect cell, with the atoms held. Those are the states that were stable in r²SCAN or might become so, and the hybrid hasn't tested any other charge. The valence-band top is the perfect cell's highest level, moved by r²SCAN's step from its k-point to the true top, and the gap of 1.3 eV is HSE06's by our DFT code. These values leave out spin–orbit coupling, which narrows the ground state's gap by 0.09 eV.", "As the Fermi level rises through the gap, the defect's charge goes from +1 to 0. (+1/0) is shallow: no deeper state of its electron was found, and a hydrogen-like model with a calculated band mass of 0.11 free-electron masses binds it by roughly 0.011 eV. No negative state was found to be stable in the gap (though the crossing (+1/−1) lies only 0.06 eV inside the conduction band).", "Counting from the valence-band top, the study from r²SCAN+rVV10's energies, in the same gap, has (+1/−1) at 1.19 eV.", "At a charge of +1, it has 2 Se at 2.33 Å and 2 Te at 2.54 Å, where Ga had 2 Se at 2.43 Å and 2 Te at 2.61 Å."]}, "run_times": {"this_property": ["Our DFT code, r²SCAN single point, 2 runs (8 atoms): 15 s (48 k-points) and 31 s (180 k-points) on 4 vCPUs (AMD EPYC).", "Our DFT code, r²SCAN single point with band energies (8 atoms, 5×5×5 k-mesh, bands at 171 k-points): 18 s on 16 vCPUs (AMD EPYC).", "Our DFT code, r²SCAN single point with band energies, 2 runs (8 atoms): 15 s (80 k-points, bands at 4 k-points) and 20 s (5×5×5 k-mesh, bands at 5 k-points) on 4 vCPUs (AMD EPYC).", "Our DFT code, HSE06 single point with band energies (8 atoms, 75 k-points, bands at 1 k-point): 1.8 min on 16 vCPUs (AMD EPYC).", "Our DFT code, HSE06 single point (8 atoms, 75 k-points): 94 s on 16 vCPUs (AMD EPYC).", "Our DFT code, r²SCAN DFPT Γ-point phonons, permittivity and Born charges with their ground state (8 atoms, 5×5×5 k-mesh, 294-point k-mesh for the density and further k-points of its own for the field's response): 3.2 min on 16 vCPUs (AMD EPYC).", "pydefect, finite-size charge corrections, 19 runs: 2 to 3 s each on 4 vCPUs, summing to 42 s.", "Its runs, timed or not, include those on the perfect crystal, and the semilocal search for the defect's structures."]}}